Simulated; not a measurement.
{"formula": "ZrO2", "space_group": "P4_2/nmc", "property": "a dopant's or impurity's charge states, levels and formation energy", "of": {"defect": "Re on Zr's site"}, "series": ["Guests on Zr's site in ZrO2 (P4_2/nmc)", "Re on Zr's site in different crystals"], "results": {"r²SCAN": {"method": {"name": "r²SCAN supercell at one k-point, searched from several starting structures in PBEsol, corrected for its size, and set against HSE06's band edges, with the energies of the states that are stable or nearly so from a larger supercell of 144 atoms", "program": "VASP 6.6.1 for the supercells and the alignment of the band edges, and our DFT code for the host's permittivities, gap in HSE06 and competing phases, with our own scripts for the search, the relaxations and the size correction", "known_error": "As it's run here, against 33 measured levels of 4d and 5d metals on a site (21 in Si or Ge), this method was 0.18 eV off on average, or 14% of the gap (35% at worst), and mostly too high, where guessing mid-gap is 26% off. Any that it didn't find in the gap (5) count as at its edge. That passed our mark. The tests of the method as it's run here weren't blind: the calculation, and our rules for which values count, were refined after results on those cases had been seen, though nothing was fitted to them. Formation energies were checked only for 8 interstitial 3d metals in Si, and were 0.43 eV (16%) from measured ones on average, and mostly too low.", "formation_energies": "They are VASP's, all lowered by 0.37 eV, which is our DFT code's difference from it on single points at a charge of +1, each with its own elements. That is because VASP's PAW files here are lighter. At a charge of +3 the shifted energy still lies about 0.38 eV above our DFT code's. The codes' difference can change with the guest's valence and bonds, so at another charge most of that shift may not apply."}, "values": {"host_band_gap_in_HSE06_eV": 5.71, "stable_charges": [3, 2, 1, 0, -1], "transition_levels": [{"charges": "+3/+2", "above_valence_band_eV": 2.19, "below_conduction_band_eV": 3.52}, {"charges": "+2/+1", "above_valence_band_eV": 2.6, "below_conduction_band_eV": 3.1}, {"charges": "+1/0", "above_valence_band_eV": 3.89, "below_conduction_band_eV": 1.82}, {"charges": "0/-1", "above_valence_band_eV": 4.4, "below_conduction_band_eV": 1.31}], "formation_energy_with_fermi_level_at_valence_band_top_eV": {"+3": -6.57, "+2": -4.38, "+1": -1.77, "0": 2.12, "-1": 6.52}, "formation_energy_with_fermi_level_in_mid_gap_eV": 1.09, "growth_for_these_energies": {"favours_the_defect": "most", "chemical_potentials_from_elements_at_0_K_eV": {"Re": 0.0, "Zr": -6.23}, "in_equilibrium_with": ["solid ReO₂ from the Materials Project"]}, "unpaired_electrons": {"+3": 0, "+2": 1, "+1": 2, "0": 1, "-1": 0}}, "bader_charges": {"method": "Bader's partition of r²SCAN's density in our DFT code, on VASP's structures and spins, in units of e. They are usually much smaller than formal charges.", "by_the_cell's_charge": {"+3": {"guest": 3.14, "atom_that_it_replaces": 2.7, "nearest_neighbours": [{"element": "O", "count": 6, "mean_charge": -1.13, "in_the_perfect_crystal": -1.35}]}, "+2": {"guest": 2.86, "atom_that_it_replaces": 2.7, "nearest_neighbours": [{"element": "O", "count": 6, "mean_charge": -1.19, "in_the_perfect_crystal": -1.35}]}, "+1": {"guest": 2.57, "atom_that_it_replaces": 2.7, "nearest_neighbours": [{"element": "O", "count": 4, "mean_charge": -1.21, "in_the_perfect_crystal": -1.35}]}, "0": {"guest": 2.21, "atom_that_it_replaces": 2.7, "nearest_neighbours": [{"element": "O", "count": 8, "mean_charge": -1.28, "in_the_perfect_crystal": -1.35}]}, "−1": {"guest": 1.78, "atom_that_it_replaces": 2.7, "nearest_neighbours": [{"element": "O", "count": 8, "mean_charge": -1.3, "in_the_perfect_crystal": -1.35}]}}}, "second_code": {"method": "Our DFT code repeated the stable states in r²SCAN as single points on VASP's structures and spins, with its own PAW files and its own energies of the elements. It then searched each for a lower electronic state, with the spin free and the atoms held. The structures, the band edges, any change in a larger supercell and any hydrogen-like estimate are taken from the first calculation, so those aren't checked.", "levels_above_valence_band": {"(+3/+2)": {"VASP_eV": 2.19, "dft_eV": 2.35, "difference_as_percent_of_the_gap": 2.8}, "(+2/+1)": {"VASP_eV": 2.6, "dft_eV": 2.82, "difference_as_percent_of_the_gap": 3.8}, "(+1/0)": {"VASP_eV": 3.89, "dft_eV": 4.05, "difference_as_percent_of_the_gap": 2.7}, "(0/−1)": {"VASP_eV": 4.4, "dft_eV": 4.54, "difference_as_percent_of_the_gap": 2.4}}, "formation_energy_from_the_elements_in_mid_gap": {"VASP_eV": 7.69, "dft_eV": 7.31, "difference_as_percent": -4.9}, "search_by_charge": {"+3": "It found no state more than 0.05 eV lower.", "+2": "It found no state more than 0.05 eV lower.", "+1": "It found no state more than 0.05 eV lower.", "0": "It found no state more than 0.05 eV lower.", "−1": "It found no state more than 0.05 eV lower."}}, "g0w0": {"method": "Our DFT code ran G₀W₀ from r²SCAN, without spin–orbit coupling, on the host's own cell, with a k-mesh of 4×4×3, and on the defect's closed shells, with the supercell's 60 sites and one k-point. A closed shell's quasiparticle gives the level with the atoms held, and our own code corrects that for the cell's size, taking its charge as a point. VASP's energy of the relaxation that follows is added where an electron leaves, and subtracted where one arrives. A level that takes several electrons at once is the mean of its steps. These levels weren't converged in the cell's size or checked against measurements, and a d or f level can depend strongly on the functional from which G₀W₀ starts.", "host's_gap_eV": 6.01, "levels": {"(+3/+2)": {"r²SCAN's_level_as_percent_of_HSE06's_gap": 38, "G₀W₀'s_level_above_its_valence_band_eV": 2.12, "as_percent_of_its_gap": 35, "steps": [{"from_charge": 3, "to_charge": 2, "G₀W₀'s_level_with_the_atoms_held_eV": 3.29, "r²SCAN's_relaxation_energy_eV": 0.94, "change_in_a_larger_supercell_eV": -0.23}]}, "(0/−1)": {"r²SCAN's_level_as_percent_of_HSE06's_gap": 77, "G₀W₀'s_level_above_its_valence_band_eV": 4.75, "as_percent_of_its_gap": 79, "steps": [{"from_charge": -1, "to_charge": 0, "G₀W₀'s_level_with_the_atoms_held_eV": 3.86, "change_in_a_larger_supercell_eV": 0.06}]}}}}, "HSE06": {"method": {"name": "HSE06 supercell at one k-point, with the atoms relaxed from where r²SCAN left them after a search in PBEsol, and corrected for its size, with r²SCAN's changes of energy in a larger supercell of 144 atoms", "program": "Our DFT code, after the semilocal runs in VASP 6.6.1, with our own scripts for the search, the relaxations and the size correction", "known_error": "As it's run here, against 33 measured levels of 4d and 5d metals on a site (21 in Si or Ge), this method was 0.12 eV off on average, or 10% of the gap (32% at worst), and mostly too high, where guessing mid-gap is 26% off. Any that it didn't find in the gap (6) count as at its edge. That passed our mark. The tests of the method as it's run here weren't blind: the calculation, and our rules for which values count, were refined after results on those cases had been seen, though nothing was fitted to them."}, "values": {"host_band_gap_eV": 5.71, "stable_charges": [3, 2, 1, 0, -1], "transition_levels": [{"charges": "+3/+2", "above_valence_band_eV": 2.24, "below_conduction_band_eV": 3.47}, {"charges": "+2/+1", "above_valence_band_eV": 2.8, "below_conduction_band_eV": 2.91}, {"charges": "+1/0", "above_valence_band_eV": 3.86, "below_conduction_band_eV": 1.85}, {"charges": "0/-1", "above_valence_band_eV": 4.45, "below_conduction_band_eV": 1.25}], "capture_of_a_carrier": {"charge_before": 2, "captures": "electron", "zero_phonon_line_eV": 2.91, "relaxation_energy_eV": 0.96, "mean_phonon_energy_meV": 88, "huang_rhys_factor": null, "classical_barrier_to_nonradiative_capture_eV": 0.98, "emission_peak_if_radiative_eV": 1.94, "emission_width_at_300_K_eV": 0.71}}}, "DD-RSH-CAM": {"method": {"name": "DD-RSH-CAM supercell at one k-point, with the atoms relaxed from where r²SCAN left them after a search in PBEsol, and corrected for its size, with r²SCAN's changes of energy in a larger supercell of 144 atoms", "program": "Our DFT code, after the semilocal runs in VASP 6.6.1, with our own scripts for the search, the relaxations and the size correction", "known_error": "As it's run here, against 31 measured levels of 4d and 5d metals on a site (21 in Si or Ge), this method was 0.17 eV off on average, or 13% of the gap (32% at worst), and mostly too high, where guessing mid-gap is 25% off. Any that it didn't find in the gap (6) count as at its edge. That passed our mark. It gave no value for 2 more. The tests of the method as it's run here weren't blind: the calculation, and our rules for which values count, were refined after results on those cases had been seen, though nothing was fitted to them."}, "values": {"host_band_gap_eV": 6.64, "stable_charges": [3, 2, 1, 0, -1], "transition_levels": [{"charges": "+3/+2", "above_valence_band_eV": 2.69, "below_conduction_band_eV": 3.95}, {"charges": "+2/+1", "above_valence_band_eV": 3.18, "below_conduction_band_eV": 3.45}, {"charges": "+1/0", "above_valence_band_eV": 4.42, "below_conduction_band_eV": 2.22}, {"charges": "0/-1", "above_valence_band_eV": 4.94, "below_conduction_band_eV": 1.69}]}}}, "formation_energy_from_the_elements_in_mid_gap": {"about": "The guest comes from its element at 0 K, and any atom that it replaces returns to its own, so no compound limits their chemical potentials. The Fermi level is in the middle of HSE06's gap, and each method has its own lowest charge there. The elements have r²SCAN's structures and magnetic orders in each method, but for weak moments and moves worth under 0.05 eV, and any change that r²SCAN found in a larger supercell is added in each. Unless it's noted otherwise, the r²SCAN and rev-vdW-DF2 values are VASP's, shifted by our DFT code's difference from it on single points in r²SCAN. The HSE06 value comes from the same code and supercells as its levels, with no dispersion forces. The rev-vdW-DF2 value comes from single points in VASP on r²SCAN's structures and spins, at each charge within 0.5 eV of the lowest in r²SCAN. HSE06's and rev-vdW-DF2's formation energies haven't been checked against measurements. HSE06's value rests on elemental Re and Zr, and a hybrid is poorly suited to a metal with partly filled d bands. The shift of VASP's values is 0.37 eV downwards.", "r²SCAN": {"program": "VASP, shifted towards our DFT code", "charge": 1, "energy_eV": 7.31}, "HSE06": {"program": "our DFT code", "charge": 1, "energy_eV": 7.39, "by_charge_with_fermi_level_at_valence_band_top_eV": {"+3": -0.5, "+2": 1.74, "+1": 4.54, "0": 8.4, "−1": 12.86}}, "rev-vdW-DF2": {"program": "VASP, shifted towards our DFT code", "charge": 1, "energy_eV": 7.3}, "agreement": {"on_the_sign": "they agree", "spread_eV": 0.09, "spread_as_percent_of_the_mean_size": 1}}, "explaining_quantities": {"about": "These are for the first supercell, and the charges that came out stable, except those whose energy is only an estimate. Each functional relaxes from the last one's structure, and stops once it's predicted to gain under 8 meV more (16 in r²SCAN, after its first step), so distances may be a few hundredths of an Å off its own minimum, or still the last one's. One k-point can split bonds that should be equal, by as much as 6% for a soft centre in a narrow gap, and so a splitting of that size doesn't show a real distortion. A guest's move off its site may be false too. Orbitals are Kohn–Sham ones at the supercell's one k-point, which misses the band edges, and count from that functional's own valence-band top with no correction for the cell's charge, so they aren't transition levels. The nearest atoms needn't all be bonded.", "host_band_edges_on_r²SCAN's_structure_with_the_mean_potentials_aligned": {"r²SCAN": {"valence_band_top_eV": 0.0, "conduction_band_bottom_eV": 4.59}, "HSE06": {"valence_band_top_eV": -0.72, "conduction_band_bottom_eV": 4.99}}, "host_static_permittivity_in_r²SCAN_principal_values": [18.0, 76.2, 76.2], "r²SCAN": {"moments_and_shares": "within VASP's atomic spheres", "nearest_atoms_of_the_replaced_atom_Å": {"O": [2.08, 2.08, 2.08, 2.08, 2.39, 2.39, 2.39, 2.39]}, "by_charge": {"+3": {"no_atom_moved_in_this_functional": true, "nearest_atoms_Å": {"O": [1.8, 1.8, 1.83, 1.83, 2.1, 2.1, 2.93, 2.93]}, "guest_off_its_site_Å": 0.31, "largest_move_of_a_host_atom_Å": 0.46, "the_cell's_moment_μB": 0, "highest_filled_orbital": {"eV": 0.02, "percent_on_the_guest": 0}, "lowest_empty_orbital": {"eV": 2.18, "percent_on_the_guest": 64}}, "+2": {"no_atom_moved_in_this_functional": true, "nearest_atoms_Å": {"O": [1.82, 1.82, 1.88, 1.88, 2.2, 2.21, 2.86, 2.86]}, "guest_off_its_site_Å": 0.23, "largest_move_of_a_host_atom_Å": 0.34, "the_cell's_moment_μB": 1, "moment_on_the_guest_μB": 0.79, "highest_filled_orbital": {"eV": 1.51, "percent_on_the_guest": 63}, "lowest_empty_orbital": {"eV": 2.48, "percent_on_the_guest": 63}}, "+1": {"no_atom_moved_in_this_functional": true, "nearest_atoms_Å": {"O": [1.94, 1.94, 1.94, 1.94, 2.39, 2.39, 2.42, 2.43]}, "guest_off_its_site_Å": 0.01, "largest_move_of_a_host_atom_Å": 0.15, "the_cell's_moment_μB": 2, "moment_on_the_guest_μB": 1.6, "highest_filled_orbital": {"eV": 1.72, "percent_on_the_guest": 63}, "lowest_empty_orbital": {"eV": 3.42, "percent_on_the_guest": 76}}, "0": {"no_atom_moved_in_this_functional": true, "nearest_atoms_Å": {"O": [2.37, 2.37, 2.38, 2.38]}, "guest_off_its_site_Å": 0.0, "largest_move_of_a_host_atom_Å": 0.1, "the_cell's_moment_μB": 1, "moment_on_the_guest_μB": 0.84, "highest_filled_orbital": {"eV": 3.17, "percent_on_the_guest": 80}, "lowest_empty_orbital": {"eV": 3.81, "percent_on_the_guest": 77}}, "-1": {"nearest_atoms_Å": {"O": [2.09, 2.1, 2.1, 2.1, 2.38, 2.38, 2.39, 2.39]}, "guest_off_its_site_Å": 0.0, "largest_move_of_a_host_atom_Å": 0.07, "the_cell's_moment_μB": 0, "highest_filled_orbital": {"eV": 3.46, "percent_on_the_guest": 82}, "lowest_empty_orbital": {"eV": 4.74, "percent_on_the_guest": 2}}}}, "HSE06": {"moments_and_shares": "Hirshfeld's and Voronoi's, in our DFT code", "nearest_atoms_of_the_replaced_atom_Å": {"O": [2.07, 2.07, 2.07, 2.07, 2.4, 2.4, 2.4, 2.4]}, "by_charge": {"+3": {"nearest_atoms_Å": {"O": [1.76, 1.76, 1.8, 1.8, 2.09, 2.1, 2.95, 2.95]}, "guest_off_its_site_Å": 0.31, "largest_move_of_a_host_atom_Å": 0.49, "the_cell's_moment_μB": 0, "highest_filled_orbital": {"eV": 0.02, "percent_on_the_guest": 0}, "lowest_empty_orbital": {"eV": 3.54, "percent_on_the_guest": 51}}, "+2": {"nearest_atoms_Å": {"O": [1.8, 1.8, 1.85, 1.85, 2.2, 2.21, 2.89, 2.89]}, "guest_off_its_site_Å": 0.24, "largest_move_of_a_host_atom_Å": 0.36, "the_cell's_moment_μB": 1, "moment_on_the_guest_μB": 0.72, "highest_filled_orbital": {"eV": 1.59, "percent_on_the_guest": 50}, "lowest_empty_orbital": {"eV": 3.9, "percent_on_the_guest": 50}}, "+1": {"nearest_atoms_Å": {"O": [1.91, 1.91, 1.92, 1.92, 2.4, 2.4, 2.44, 2.45]}, "guest_off_its_site_Å": 0.02, "largest_move_of_a_host_atom_Å": 0.16, "the_cell's_moment_μB": 2, "moment_on_the_guest_μB": 1.49, "highest_filled_orbital": {"eV": 1.8, "percent_on_the_guest": 50}, "lowest_empty_orbital": {"eV": 4.74, "percent_on_the_guest": 63}}, "0": {"nearest_atoms_Å": {"O": [2.0, 2.0, 2.0, 2.39, 2.39, 2.4, 2.41]}, "guest_off_its_site_Å": 0.01, "largest_move_of_a_host_atom_Å": 0.1, "the_cell's_moment_μB": 1, "moment_on_the_guest_μB": 0.79, "highest_filled_orbital": {"eV": 3.05, "percent_on_the_guest": 67}, "lowest_empty_orbital": {"eV": 5.1, "percent_on_the_guest": 61}}, "-1": {"nearest_atoms_Å": {"O": [2.09, 2.09, 2.09, 2.09, 2.39, 2.39, 2.4, 2.4]}, "guest_off_its_site_Å": 0.0, "largest_move_of_a_host_atom_Å": 0.08, "the_cell's_moment_μB": 0, "highest_filled_orbital": {"eV": 3.57, "percent_on_the_guest": 70}, "lowest_empty_orbital": {"eV": 5.89, "percent_on_the_guest": 1}}}}, "DD-RSH-CAM": {"moments_and_shares": "Hirshfeld's and Voronoi's, in our DFT code", "nearest_atoms_of_the_replaced_atom_Å": {"O": [2.06, 2.06, 2.06, 2.06, 2.41, 2.41, 2.41, 2.41]}, "by_charge": {"+3": {"nearest_atoms_Å": {"O": [1.74, 1.74, 1.79, 1.79, 2.09, 2.1, 2.96, 2.97]}, "guest_off_its_site_Å": 0.33, "largest_move_of_a_host_atom_Å": 0.5, "the_cell's_moment_μB": 0, "highest_filled_orbital": {"eV": 0.0, "percent_on_the_guest": 0}, "lowest_empty_orbital": {"eV": 4.45, "percent_on_the_guest": 51}}, "+2": {"nearest_atoms_Å": {"O": [1.79, 1.79, 1.84, 1.85, 2.21, 2.22, 2.92, 2.92]}, "guest_off_its_site_Å": 0.25, "largest_move_of_a_host_atom_Å": 0.37, "the_cell's_moment_μB": 1, "moment_on_the_guest_μB": 0.74, "highest_filled_orbital": {"eV": 1.42, "percent_on_the_guest": 49}, "lowest_empty_orbital": {"eV": 4.68, "percent_on_the_guest": 50}}, "+1": {"nearest_atoms_Å": {"O": [1.9, 1.9, 1.9, 1.9, 2.42, 2.42, 2.47, 2.48]}, "guest_off_its_site_Å": 0.02, "largest_move_of_a_host_atom_Å": 0.17, "the_cell's_moment_μB": 2, "moment_on_the_guest_μB": 1.52, "highest_filled_orbital": {"eV": 1.75, "percent_on_the_guest": 49}, "lowest_empty_orbital": {"eV": 5.78, "percent_on_the_guest": 62}}, "0": {"nearest_atoms_Å": {"O": [2.0, 2.0, 2.42, 2.42, 2.43, 2.43]}, "guest_off_its_site_Å": 0.01, "largest_move_of_a_host_atom_Å": 0.1, "the_cell's_moment_μB": 1, "moment_on_the_guest_μB": 0.8, "highest_filled_orbital": {"eV": 3.11, "percent_on_the_guest": 67}, "lowest_empty_orbital": {"eV": 6.09, "percent_on_the_guest": 59}}, "-1": {"nearest_atoms_Å": {"O": [2.09, 2.09, 2.09, 2.09, 2.41, 2.41, 2.42, 2.42]}, "guest_off_its_site_Å": 0.0, "largest_move_of_a_host_atom_Å": 0.09, "the_cell's_moment_μB": 0, "highest_filled_orbital": {"eV": 3.51, "percent_on_the_guest": 70}, "lowest_empty_orbital": {"eV": 6.82, "percent_on_the_guest": 0}}}}}, "structure": {"host": {"relaxed_in": "r²SCAN", "relaxed_by": "our DFT code", "origin_choice": 2, "cell": {"a": 3.601, "c": 5.227}, "sites": [["Zr", "2a", 0.75, 0.25, 0.75], ["O", "4d", 0.25, 0.25, 0.0532]], "starting_structure": "a calculated one from the Materials Project"}, "defect_in_r²SCAN": {"supercell_vectors_Å": [[3.601, 7.202, -5.227], [3.601, 7.202, 5.227], [7.202, -3.601, -5.227]], "the_16_nearest_atoms_from_the_guest_by_charge_Å": {"+3": [["O", 1.4, 0.0, -1.13], ["O", -1.39, 0.01, -1.14], ["O", -0.04, -1.72, 0.6], ["O", 0.03, 1.72, 0.6], ["O", 1.54, -0.03, 1.42], ["O", -1.56, 0.02, 1.41], ["O", 0.01, 2.13, -2.01], ["O", -0.01, -2.13, -2.01], ["Zr", -1.81, -1.84, 2.35], ["Zr", 1.81, 1.84, 2.35], ["Zr", -1.88, 1.83, 2.42], ["Zr", 1.89, -1.83, 2.42], ["Zr", -0.02, 3.68, -0.43], ["Zr", 0.03, -3.68, -0.43], ["O", 0.02, -1.71, 3.3], ["O", -0.01, 1.71, 3.3]], "+2": [["O", 0.03, 1.7, 0.66], ["O", -0.04, -1.7, 0.66], ["O", 1.51, 0.02, -1.12], ["O", -1.5, -0.02, -1.13], ["O", 1.71, -0.02, 1.38], ["O", -1.72, 0.02, 1.38], ["O", -0.01, -2.11, -1.93], ["O", 0.02, 2.11, -1.93], ["Zr", -1.81, -1.82, 2.4], ["Zr", 1.81, 1.82, 2.41], ["Zr", -1.9, 1.82, 2.47], ["Zr", -3.61, -0.03, -0.22], ["Zr", 1.91, -1.82, 2.47], ["Zr", 3.61, 0.03, -0.22], ["Zr", 0.01, -3.68, -0.34], ["Zr", -0.01, 3.68, -0.33]], "+1": [["O", 0.0, -1.67, 0.97], ["O", 0.0, 1.68, 0.97], ["O", 1.67, 0.01, -0.99], ["O", -1.67, 0.0, -0.99], ["O", -1.83, 0.0, 1.54], ["O", 1.83, 0.0, 1.54], ["O", 0.0, -1.85, -1.57], ["O", 0.0, 1.85, -1.57], ["Zr", 3.6, 0.01, 0.01], ["Zr", -3.61, -0.01, 0.0], ["Zr", 0.01, -3.61, -0.04], ["Zr", -0.01, 3.61, -0.04], ["Zr", 1.81, 1.8, 2.6], ["Zr", -1.81, -1.79, 2.61], ["Zr", 1.83, -1.79, 2.61], ["Zr", -1.83, 1.8, 2.61]], "0": [["O", 0.05, 1.73, 1.03], ["O", -0.05, -1.72, 1.03], ["O", -1.72, -0.05, -1.04], ["O", 1.72, 0.06, -1.04], ["O", -1.82, 0.01, 1.53], ["O", 1.82, -0.01, 1.52], ["O", -0.02, 1.83, -1.53], ["O", 0.02, -1.83, -1.53], ["Zr", -3.58, -0.01, -0.01], ["Zr", 3.58, 0.01, -0.01], ["Zr", 0.0, -3.58, 0.0], ["Zr", 0.01, 3.59, 0.0], ["Zr", 1.78, 1.79, -2.6], ["Zr", -1.78, -1.79, -2.6], ["Zr", -1.79, -1.79, 2.6], ["Zr", 1.79, 1.79, 2.6]], "-1": [["O", 0.0, -1.78, 1.1], ["O", 0.0, 1.78, 1.1], ["O", -1.78, 0.0, -1.11], ["O", 1.78, 0.0, -1.11], ["O", 1.84, 0.0, 1.52], ["O", -1.84, 0.0, 1.52], ["O", 0.0, 1.84, -1.53], ["O", 0.0, -1.84, -1.52], ["Zr", -3.55, 0.01, -0.03], ["Zr", 3.55, -0.01, -0.03], ["Zr", -0.01, -3.55, 0.02], ["Zr", 0.01, 3.55, 0.02], ["Zr", -1.78, 1.78, 2.58], ["Zr", 1.78, -1.78, 2.58], ["Zr", 1.78, 1.78, -2.59], ["Zr", -1.78, -1.78, -2.59]]}}}, "notes": {"on all the methods": ["Charges from +3 to −1 were calculated, in a supercell of 60 atoms whose images lie 9.6 Å apart. There, at one mean-value k-point, away from Γ, VASP relaxed 47 defect structures with PBEsol, and then, with r²SCAN, the best at each charge that the defect held. A relaxation stops, often at its first step in the second functional, once it is predicted to gain under 4 meV more in the first or 8 meV in the second (16 after its first step), and that gain is counted. One that runs out of steps may have up to 50 meV left. The size correction (after Kumagai and Oba) uses a static permittivity of 18 to 76 by axis. Of the structures in PBEsol, 20 began from random distortions, at charges of +3, +2, +1, 0 and −1. Where PBEsol left other forms near the best there, the lowest few were relaxed in r²SCAN too. Last, six in PBEsol began from the best structure of a nearby charge. That stage found no clearly lower state that is counted. Since the first supercell's size can decide between close structures, seven more of them, at charges of +3, +2, +1, 0 and −1, were relaxed in r²SCAN in a larger one too. No clearly lower state came of that.", "Only the nearest neighbours are listed, so longer bonds may be left out.", "Every value leaves out spin–orbit coupling, which in r²SCAN hardly changes the host's gap. It is strong in the 5d shell of Re, so any level or spin that involves that shell is less sure.", "The host was relaxed with its symmetry kept. On a coarser k-mesh that both codes took, VASP's gap with the supercell's PAW files differs from our DFT code's in HSE06 by +0.002 eV (+0.0%), and in DD-RSH-CAM by +0.007 eV (+0.1%).", "DD-RSH-CAM's share of exact exchange comes from the electronic permittivity in r²SCAN, and wasn't made self-consistent. Fitted to the screening in the random-phase approximation on r²SCAN's bands, its inverse range is 1.49 Å⁻¹.", "The search can still miss a lower structure. In 91 settled defects of a random sample, twelve further random starting structures at each charge that they held lowered the least energy at some Fermi level by over 0.1 eV in 11, in r²SCAN's first supercell. The median of those falls was 0.4 eV (17% of the gap), and the largest 1.9 eV. Counting unstable charges too, 27 of 424 states fell by over 0.1 eV. This record's values include no such further random structures.", "To scale any error here, 0.1 eV is 1.8% of this crystal's gap in HSE06. The tests and other runs of ours that the methods' notes cite mostly used earlier builds of the programs."], "on r²SCAN": ["In r²SCAN the two codes differ on the level (+2/+1) by 0.22 eV, or 4% of the gap.", "Aligned by the mean electrostatic potential, HSE06's valence-band top lies 0.72 eV below r²SCAN's, and its conduction-band bottom 0.40 eV above r²SCAN's, whose gap is 4.59 eV with the supercell's settings. Unless it is said below, a deep level stays put while those edges move, so its depth changes by that edge's shift.", "With r²SCAN, VASP also relaxed the states that are stable or nearly so in a larger supercell, of 144 atoms whose images lie 12.7 Å apart, and corrected them likewise. That changed their energies by +0.45 eV at +3, +0.23 eV at +2, +0.03 eV at +1, 0.00 eV at 0 and +0.07 eV at −1. The results include those changes, while the structures and the relaxation that follows a capture are the first cell's. Any other charge takes the change of the nearest one that was repeated. Counting from the valence-band top, the first cell alone gave (+3/+2) at 2.42 eV; (+2/+1) at 2.80 eV; (+1/0) at 3.92 eV; (0/−1) at 4.34 eV. A still larger cell might move (+3/+2) and (+2/+1) by up to as much again, either way.", "At a charge of +3, it has 6 O at 1.80 to 2.10 Å, where Zr had 8 O at 2.07 to 2.40 Å (of which 2 O are now 2.93 Å away), and lies 0.3 Å off the site. At a charge of +2, with one unpaired electron and 81% of the atoms' spin on one Re, it has 6 O at 1.82 to 2.21 Å, where Zr had 8 O at 2.07 to 2.40 Å (of which 2 O are now 2.86 Å away). At a charge of +1, with two unpaired electrons and 83% of the atoms' spin on one Re, it has 8 O at 1.94 to 2.43 Å, where Zr had 8 O at 2.07 to 2.40 Å. At a charge of −1, it has 8 O at 2.09 to 2.39 Å, where Zr had 8 O at 2.07 to 2.40 Å.", "At a charge of +2 the defect can capture an electron from the conduction-band bottom, which frees 3.10 eV. Of that relaxation, 0.33 eV is the correction for the cell's size, mostly for the ions' polarisation beyond it. The motion and its forces are only those within the cell. By the forces that set off that motion, the phonons' mean energy is 74 meV. That makes the band 0.63 eV wide at half its height in the cold, and 0.66 eV at 300 K. The two states' parabolas cross 1.2 eV up, which is the classical barrier to capture without light. Any error in HSE06's gap passes into these energies. Stiff modes rule the phonons' mean energy, and far softer ones the atoms' motion, so that Huang–Rhys factor can't be trusted. This isn't the light of a transition within Re's own d or f shells, which wasn't calculated. In our tests of an earlier version of this method in GaN, emission peaks were 0.15 to 0.9 eV too low, or 4 to 26% of its gap.", "Where Re has a partly filled d or f shell, its levels are less sure, since r²SCAN misplaces such a shell.", "O₂ is taken as no richer than at 1000 K and 1 bar, and all else is at 0 K. With the Fermi level less than 2.19 eV above the valence-band top its energy is below zero, so it would form until it had pushed the Fermi level back.", "HSE06 often makes so wide a gap too narrow, by a few tenths of an eV or, in the widest, by over 2 eV, so levels may lie further from one edge or both than is given, and one just inside the true gap may be missed. The edges' error also passes into the formation energies of charged states, and of those with a shallow or localised carrier.", "The chemical potentials rest on energies at 0 K in r²SCAN, by our DFT code, of the elements, the host and any competing phases, each relaxed within its symmetry and searched for lower magnetic states in small cells. Those phases were picked from lists of known and predicted crystals by earlier calculations and learned potentials' estimates, so one may have been missed. Unmeasured cells that seem to be only the host with a little of the guest weren't counted.", "The formation energy depends only on the difference between the two chemical potentials, and other pairs may give the same."], "on HSE06": ["Our DFT code then relaxed the perfect cell and five of the defect's structures in HSE06, on the same lattice. The perfect cell's atoms moved by up to 0.02 Å, which gained 0.02 eV, and the defect's structures were given the same moves beforehand. The valence-band top and the gap of 5.71 eV are HSE06's by our DFT code for the crystal's own cell, whose atoms were relaxed likewise, but on a k-mesh and with its symmetry kept. That hardly changed the gap.", "At each structure's end our DFT code searched for a lower electronic state, with the net spin free. The atoms were held in that search, so it can miss a state that is lower only once they have moved. For the states that count it found none more than 0.03 eV lower.", "With r²SCAN, VASP also relaxed the states that are stable or nearly so in a larger supercell, of 144 atoms whose images lie 12.7 Å apart, and corrected them likewise. That changed their energies by +0.45 eV at +3, +0.23 eV at +2, +0.03 eV at +1, 0.00 eV at 0 and +0.07 eV at −1. HSE06 wasn't run in that cell, and its energies at those charges are given the same changes. A still larger cell might move a level by up to as much again, either way. Any other charge takes the change of the nearest one that was repeated.", "As the Fermi level rises through the gap, the defect's charge goes from +3 to +2, then +1, then 0, then −1. (+3/+2) lies 2.24 eV above the valence-band top and 3.47 eV below the conduction-band bottom. (+2/+1) lies 2.80 eV above the valence-band top and 2.91 eV below the conduction-band bottom. (+1/0) lies 3.86 eV above the valence-band top and 1.85 eV below the conduction-band bottom. (0/−1) lies 4.45 eV above the valence-band top and 1.25 eV below the conduction-band bottom.", "Counting from the valence-band top, the study from r²SCAN's energies, in the same gap, has (+3/+2) at 2.19 eV; (+2/+1) at 2.61 eV; (+1/0) at 3.89 eV; (0/−1) at 4.40 eV.", "At a charge of +3, it has 6 O at 1.76 to 2.10 Å, where Zr had 8 O at 2.07 to 2.41 Å (of which 2 O are now 2.95 Å away), and lies 0.3 Å off the site. At a charge of +2, with one unpaired electron and 72% of the atoms' spin on one Re, it has 6 O at 1.80 to 2.21 Å, where Zr had 8 O at 2.07 to 2.41 Å (of which 2 O are now 2.89 Å away). At a charge of +1, with two unpaired electrons and 74% of the atoms' spin on one Re, it has 8 O at 1.91 to 2.45 Å, where Zr had 8 O at 2.07 to 2.41 Å. At a charge of 0, with one unpaired electron and 79% of the atoms' spin on one Re, it has 8 O at 2.00 to 2.41 Å, where Zr had 8 O at 2.07 to 2.41 Å. At a charge of −1, it has 8 O at 2.09 to 2.40 Å, where Zr had 8 O at 2.07 to 2.41 Å.", "The defect's own relaxation in HSE06 gained 0.07 eV at +3, 0.04 eV at +2, 0.01 eV at +1, 0.01 eV at 0 and 0.01 eV at −1.", "At a charge of +2 the defect can capture an electron from the conduction-band bottom, which frees 2.91 eV. The atoms then move, by 5.0 amu^½ Å in mass-weighted distance, and give 0.96 eV to phonons, so the emission peaks at 1.94 eV. Of that relaxation, 0.34 eV is the correction for the cell's size, mostly for the ions' polarisation beyond it. The motion and its forces are only those within the cell. By the forces that set off that motion, the phonons' mean energy is 88 meV. That makes the band 0.69 eV wide at half its height in the cold, and 0.71 eV at 300 K. The two states' parabolas cross 0.98 eV up, which is the classical barrier to capture without light. Any error in HSE06's gap passes into these energies. Stiff modes rule the phonons' mean energy, and far softer ones the atoms' motion, so that Huang–Rhys factor can't be trusted. This isn't the light of a transition within Re's own d or f shells, which wasn't calculated. This hybrid's light, as it's calculated here, wasn't checked against measurement.", "Where Re has a partly filled d or f shell, its levels are less sure, since its starting structures and spins come from semilocal functionals, and a hybrid too can misplace such a shell.", "HSE06 often makes so wide a gap too narrow, by a few tenths of an eV or, in the widest, by over 2 eV, so levels may lie further from one edge or both than is given, and one just inside the true gap may be missed."], "on DD-RSH-CAM": ["Our DFT code then relaxed the perfect cell and five of the defect's structures in DD-RSH-CAM, on the same lattice. The perfect cell's atoms moved by up to 0.03 Å, which gained 0.08 eV, and the defect's structures were given the same moves beforehand. The valence-band top and the gap of 6.64 eV are DD-RSH-CAM's by our DFT code for the crystal's own cell, whose atoms were relaxed likewise, but on a k-mesh and with its symmetry kept. That widened the gap by 0.03 eV. DD-RSH-CAM's share of exact exchange falls from 100% at short range to 20% at long range, which is the inverse of the crystal's electronic permittivity, and is half way between at 0.3 Å. Where a band edge is made of d levels whose shell isn't full, DD-RSH-CAM's gap can be far too wide: by 1 to 3 eV in the monoxides from MnO to NiO (Liu et al., 2020, J. Phys.: Condens. Matter 32, 015502). In our tests it is 0.7 eV too wide in TiO₂, whose shell is empty, and in LiCoO₂, whose cobalt has no moment, it is 6.5 eV where HSE06 gives 4.2.", "At each structure's end our DFT code searched for a lower electronic state, with the net spin free. The atoms were held in that search, so it can miss a state that is lower only once they have moved. For the states that count it found none more than 0.03 eV lower.", "With r²SCAN, VASP also relaxed the states that are stable or nearly so in a larger supercell, of 144 atoms whose images lie 12.7 Å apart, and corrected them likewise. That changed their energies by +0.45 eV at +3, +0.23 eV at +2, +0.03 eV at +1, 0.00 eV at 0 and +0.07 eV at −1. DD-RSH-CAM wasn't run in that cell, and its energies at those charges are given the same changes. A still larger cell might move a level by up to as much again, either way. Any other charge takes the change of the nearest one that was repeated.", "Counting from the valence-band top, the study from r²SCAN's energies, in HSE06's gap of 5.7 eV, has (+3/+2) at 2.19 eV; (+2/+1) at 2.61 eV; (+1/0) at 3.89 eV; (0/−1) at 4.40 eV. That puts (+3/+2) 3.52 eV, (+2/+1) 3.10 eV, (+1/0) 1.82 eV and (0/−1) 1.31 eV below HSE06's conduction-band bottom.", "At a charge of +3, it has 6 O at 1.74 to 2.10 Å, where Zr had 8 O at 2.06 to 2.42 Å (of which 2 O are now 2.96 Å away), and lies 0.3 Å off the site. At a charge of +2, with one unpaired electron and 74% of the atoms' spin on one Re, it has 6 O at 1.79 to 2.22 Å, where Zr had 8 O at 2.06 to 2.42 Å (of which 2 O are now 2.92 Å away), and lies 0.3 Å off the site. At a charge of +1, with two unpaired electrons and 76% of the atoms' spin on one Re, it has 8 O at 1.90 to 2.48 Å, where Zr had 8 O at 2.06 to 2.42 Å. At a charge of −1, it has 8 O at 2.09 to 2.42 Å, where Zr had 8 O at 2.06 to 2.42 Å.", "The defect's own relaxation in DD-RSH-CAM gained 0.14 eV at +3, 0.07 eV at +2, 0.03 eV at +1, 0.02 eV at 0 and 0.01 eV at −1.", "The atoms then move, by 5.0 amu^½ Å in mass-weighted distance, and give 0.96 eV to phonons, so the emission peaks at 2.50 eV. Of that relaxation, 0.36 eV is the correction for the cell's size, mostly for the ions' polarisation beyond it. The motion and its forces are only those within the cell. By the forces that set off that motion, the phonons' mean energy is 90 meV. That makes the band 0.69 eV wide at half its height in the cold, and 0.71 eV at 300 K. The two states' parabolas cross 1.6 eV up, which is the classical barrier to capture without light. Any error in DD-RSH-CAM's gap passes into these energies. Stiff modes rule the phonons' mean energy, and far softer ones the atoms' motion, so that Huang–Rhys factor can't be trusted. This isn't the light of a transition within Re's own d or f shells, which wasn't calculated. This hybrid's light, as it's calculated here, wasn't checked against measurement.", "Where Re has a partly filled d or f shell, its levels are less sure, since its starting structures and spins come from semilocal functionals, and a hybrid too can misplace such a shell."]}, "run_times": ["HSE06 single point, with a search for lower states, in our DFT code, 2 runs (60 atoms): 186 to 293 s each on 8 vCPUs (AMD EPYC).", "HSE06 relaxation, with a search for lower states, in our DFT code, 3 runs (60 atoms): 112 to 2,679 s each on 8 vCPUs (AMD EPYC, Intel Xeon).", "HSE06 band edges of the host in our DFT code (6 atoms): 7 s on 16 vCPUs (AMD EPYC).", "HSE06 relaxation of the host's own cell in our DFT code (6 atoms): 18 s on 8 vCPUs (AMD EPYC).", "HSE06 band edges of the host in our DFT code (6 atoms): 16 s on 8 vCPUs (AMD EPYC).", "HSE06 relaxation, with a search for lower states, in our DFT code, 3 runs (60 atoms): 16 to 21 s each on one H200.", "DD-RSH-CAM single point, with a search for lower states, in our DFT code, 2 runs (60 atoms): 276 to 304 s each on 8 vCPUs (AMD EPYC).", "DD-RSH-CAM relaxation, with a search for lower states, in our DFT code, 2 runs (60 atoms): 160 to 5,019 s each on 8 vCPUs (AMD EPYC, Intel Xeon).", "DD-RSH-CAM band edges of the host in our DFT code (6 atoms): 8 s on 16 vCPUs (AMD EPYC).", "DD-RSH-CAM relaxation of the host's own cell in our DFT code (6 atoms): 31 s on 8 vCPUs (Intel Xeon).", "DD-RSH-CAM band edges of the host in our DFT code (6 atoms): 13 s on 8 vCPUs (AMD EPYC).", "DD-RSH-CAM relaxation, with a search for lower states, in our DFT code, 4 runs (60 atoms): 27 to 34 s each on one H200.", "HSE06 single point of a reference in our DFT code, 2 runs (2 atoms): 41 to 48 s each on 8 vCPUs (AMD EPYC).", "r²SCAN single point, with a search for lower states, in our DFT code, 6 runs (60 atoms): 29 to 184 s each on 8 vCPUs (AMD EPYC, Intel Xeon).", "r²SCAN single point of a reference in our DFT code, 2 runs (2 atoms): 6 to 8 s each on 8 vCPUs (AMD EPYC).", "G₀W₀ of the host in our DFT code (6 atoms): 6 s on 16 vCPUs (AMD EPYC).", "G₀W₀ of a doped supercell in our DFT code, 2 runs (60 atoms): 81 to 86 s each on 16 vCPUs (Intel Xeon)."]}